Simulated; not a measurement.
{"material": "amorphous Si₇₅B₁₃Al₁₂ oxynitride with 16% N", "family": "silicate glasses and oxynitrides", "design": {"base": "Si", "second": "Al", "second_percent": 12, "third": "B", "third_percent": 13, "fourth": null, "fourth_percent": 0, "nitrogen": 16}, "nominal_atomic_percent": {"Al": 4.39, "B": 4.75, "N": 10.15, "O": 53.3, "Si": 27.41}, "method": "One cell of this glass, which learned potentials quenched from the melt and DFT then relaxed. One cell's values scatter about the glass's. Springs kept the hot anions from pairing. So fast a quench leaves more disorder than a real glass has, and the composition may really crystallise or unmix. VASP then calculated the cells in r²SCAN+rVV10 at one k-point, without spin. A cell counts as relaxed if no force is over 0.15 eV/Å. A learned potential proposes how the ions follow a strain or a field, and directions in which it slides are pinned. That can leave one cell's modulus a fifth too high. The moduli are Voigt's averages, an upper bound. Neighbours are counted within 1.32 times the cation's usual distance to its three nearest anions, and their means are over the cations. The mean bond length averages each kind of bond's median. The formation energy is from the elements' crystals and molecules, whose runs had their own cutoff and k-meshes, with no correction. The electrons' responses are plain r²SCAN's. The spectrum is of independent electrons on a finer mesh, with the empty bands raised by HSE06's shift. Tauc's line is fitted where α is 30,000 to 200,000 per cm, and no gap is given where it ends well below the cells' lowest transitions. The index is at 633 nm, from ε∞ in a finite field, with that spectrum's dispersion.", "check_against_measurements": {"summary": "Against measurements on dense films and bulk glasses of oxides and oxynitrides, this method's mean error, and its root-mean-square error in a change, were: density 1% low and 5% (45 cases); Young's modulus 18% low and 21% (29 cases); index 1% high and 3% (34 cases); dielectric constant κ 3% low and 37% (76 cases); Tauc gap 13% low and 23% (31 cases, and 1 with no value). Over amorphous materials of all sorts, they were 1% high and 2% for 50 bond lengths, and 1% high and 13% for 53 coordination numbers. No formation energy or thermal conductivity was compared.", "properties": {"density": {"bar": "met", "least_change_taken_as_resolved": "12%"}, "Young's modulus": {"bar": "missed, with an error in a change of 21% (23% among films), against a bar of 11% and 64% for predicting no change", "least_change_taken_as_resolved": "26%"}, "refractive index": {"bar": "missed, with an error in a change of 4.1% among films, against a bar of 3.5% and 19% for predicting no change", "least_change_taken_as_resolved": "7%"}, "dielectric constant κ": {"bar": "missed, with an error in a change of 37% (45% among films), against a bar of 15% and 90% for predicting no change", "least_change_taken_as_resolved": "57%"}, "Tauc gap": {"bar": "missed, with an error in a change of 23%, against a bar of 9% and 39% for predicting no change", "least_change_taken_as_resolved": "26%"}, "mean bond length": {"bar": "missed, with an error in a change of 2.7% among films, against a bar of 2% and 22% for predicting no change", "least_change_taken_as_resolved": "4%"}, "mean coordination number": {"bar": "missed, with an error in a change of 13% (15% among films), against a bar of 10% and 69% for predicting no change", "least_change_taken_as_resolved": "17%"}}}, "caution": "Some of these results are doubtful; see the notes after them.", "atoms_in_the_cell": {"Al": 4, "B": 4, "N": 10, "O": 53, "Si": 28}, "density_g_per_cm3": 2.351, "youngs_modulus_gpa": 87.072, "mean_coordination": 3.889, "mean_bond_length_angstrom": 1.639, "formation_energy_ev_per_atom": -2.571, "bulk_modulus_gpa": 61.041, "shear_modulus_gpa": 34.49, "failures": [], "structure_from_the_learned_potential": {"cubic_cell_side_angstrom": 11.113, "positions_angstrom": {"Al": [[8.182, 1.661, 9.042], [0.646, 7.693, 1.788], [6.491, 0.092, 4.747], [6.858, 5.295, 5.097]], "B": [[0.808, 4.517, 8.508], [2.116, 1.907, 6.191], [3.751, 2.466, 8.223], [1.73, 3.536, 4.184]], "N": [[2.73, 5.028, 0.358], [1.654, 8.738, 2.886], [0.305, 3.591, 7.455], [10.04, 1.646, 9.394], [10.235, 10.33, 7.172], [4.307, 6.104, 9.977], [0.631, 4.373, 4.687], [0.854, 5.925, 2.213], [10.47, 10.07, 10.038], [9.7, 2.509, 5.383]], "O": [[0.781, 7.054, 4.702], [3.763, 8.102, 8.451], [6.071, 8.182, 9.967], [5.595, 9.692, 0.89], [6.777, 1.815, 5.134], [5.615, 8.787, 6.21], [7.854, 4.058, 4.016], [8.888, 7.736, 10.153], [6.653, 7.952, 2.644], [8.027, 9.771, 0.104], [2.915, 2.439, 7.157], [7.824, 10.377, 5.625], [1.261, 0.847, 6.444], [0.724, 3.398, 0.931], [4.185, 1.219, 10.914], [6.654, 10.554, 3.145], [7.979, 8.586, 7.613], [10.338, 1.175, 0.789], [1.057, 9.44, 5.569], [9.409, 3.644, 1.827], [7.556, 5.606, 1.975], [3.69, 3.451, 9.202], [4.997, 6.287, 1.489], [5.728, 5.703, 3.887], [4.703, 1.511, 8.38], [11.021, 4.367, 9.574], [3.5, 10.225, 7.07], [2.951, 7.821, 0.809], [2.745, 10.502, 1.161], [4.317, 9.091, 2.853], [1.401, 9.37, 8.332], [3.31, 10.257, 9.755], [5.987, 10.742, 9.7], [5.938, 6.816, 7.815], [9.546, 4.977, 6.27], [10.441, 7.902, 8.205], [10.615, 0.008, 4.584], [7.917, 0.3, 8.034], [1.948, 5.218, 8.667], [8.427, 6.005, 8.325], [3.26, 8.425, 5.135], [6.989, 4.369, 6.574], [2.311, 3.826, 2.965], [7.442, 6.848, 5.662], [8.67, 1.507, 3.41], [8.716, 3.403, 8.29], [1.426, 0.812, 10.469], [6.771, 2.03, 9.986], [10.367, 8.414, 1.077], [9.717, 5.782, 3.528], [0.078, 2.052, 3.031], [2.146, 2.473, 4.938], [4.8, 10.85, 5.011]], "Si": [[0.272, 10.757, 5.956], [10.675, 3.835, 5.922], [5.421, 1.15, 9.803], [1.675, 4.546, 1.606], [8.939, 7.487, 8.583], [8.713, 4.79, 2.728], [2.902, 0.201, 10.888], [4.247, 9.58, 5.779], [10.942, 9.447, 8.475], [0.24, 5.8, 3.812], [10.899, 0.624, 10.453], [5.879, 9.378, 2.454], [8.515, 10.345, 7.032], [10.154, 1.437, 4.09], [10.638, 2.561, 1.589], [8.097, 2.492, 4.61], [9.462, 9.014, 11.003], [8.337, 4.735, 7.333], [6.477, 9.585, 10.688], [5.029, 7.314, 9.059], [3.001, 9.102, 1.941], [3.135, 4.857, 9.763], [10.34, 3.123, 8.734], [1.729, 8.401, 4.548], [3.774, 6.404, 0.48], [6.212, 6.403, 2.529], [2.995, 9.502, 8.393], [6.688, 7.752, 6.717]]}}, "structure_relaxed_by_dft": {"cubic_cell_side_angstrom": 11.079, "positions_angstrom": {"Al": [[8.168, 1.689, 9.028], [0.81, 7.63, 1.697], [6.441, 0.125, 4.718], [6.818, 5.283, 5.063]], "B": [[0.829, 4.511, 8.449], [2.109, 1.882, 6.191], [3.773, 2.443, 8.207], [1.737, 3.487, 4.156]], "N": [[2.726, 4.989, 0.348], [1.631, 8.73, 2.922], [0.32, 3.568, 7.411], [10.027, 1.652, 9.365], [10.178, 10.307, 7.148], [4.273, 6.12, 9.948], [0.63, 4.327, 4.638], [0.908, 5.882, 2.215], [10.422, 10.041, 10.002], [9.651, 2.486, 5.355]], "O": [[0.783, 7.002, 4.713], [3.759, 8.107, 8.418], [6.088, 8.161, 9.905], [5.557, 9.596, 0.891], [6.714, 1.843, 5.103], [5.601, 8.804, 6.213], [7.828, 4.059, 3.989], [8.871, 7.696, 10.121], [6.665, 7.933, 2.669], [8.025, 9.687, 0.17], [2.905, 2.378, 7.177], [7.766, 10.393, 5.607], [1.218, 0.847, 6.426], [0.718, 3.358, 0.91], [4.184, 1.244, 10.908], [6.612, 10.556, 3.117], [7.947, 8.565, 7.585], [10.276, 1.145, 0.791], [1.041, 9.393, 5.597], [9.366, 3.626, 1.796], [7.504, 5.586, 1.935], [3.714, 3.446, 9.174], [4.944, 6.38, 1.477], [5.683, 5.685, 3.855], [4.742, 1.503, 8.373], [10.998, 4.383, 9.526], [3.488, 10.241, 7.058], [2.774, 7.776, 0.855], [2.757, 10.492, 1.189], [4.311, 9.025, 2.865], [1.396, 9.368, 8.322], [3.317, 10.243, 9.749], [6.009, 10.728, 9.733], [5.903, 6.784, 7.764], [9.522, 4.957, 6.237], [10.416, 7.874, 8.167], [10.564, 11.055, 4.551], [7.879, 0.317, 8.04], [1.969, 5.214, 8.611], [8.392, 5.987, 8.282], [3.245, 8.391, 5.158], [6.959, 4.355, 6.532], [2.329, 3.748, 2.934], [7.406, 6.841, 5.616], [8.609, 1.489, 3.384], [8.696, 3.391, 8.252], [1.425, 0.818, 10.46], [6.778, 2.065, 9.998], [10.45, 8.33, 1.025], [9.693, 5.762, 3.487], [0.063, 2.031, 3.021], [2.167, 2.454, 4.944], [4.747, 10.831, 4.962]], "Si": [[0.245, 10.716, 5.936], [10.645, 3.807, 5.882], [5.44, 1.169, 9.816], [1.681, 4.491, 1.599], [8.913, 7.462, 8.55], [8.677, 4.785, 2.687], [2.903, 0.222, 10.88], [4.221, 9.571, 5.769], [10.899, 9.425, 8.444], [0.249, 5.77, 3.788], [10.861, 0.616, 10.424], [5.867, 9.341, 2.46], [8.466, 10.346, 7.011], [10.095, 1.405, 4.065], [10.591, 2.536, 1.577], [8.052, 2.492, 4.583], [9.473, 8.953, 10.989], [8.307, 4.716, 7.296], [6.487, 9.537, 10.683], [5.021, 7.306, 9.02], [2.973, 9.11, 1.999], [3.136, 4.845, 9.722], [10.326, 3.123, 8.698], [1.708, 8.359, 4.569], [3.713, 6.398, 0.476], [6.179, 6.399, 2.507], [2.986, 9.505, 8.378], [6.663, 7.741, 6.686]]}}, "notes_on_the_results": {"known_limit": "Over the 6 cells of amorphous Si₇₅B₁₃Al₁₂ oxynitride with 16% N, 2 of the 28 B atoms have only two neighbours. The learned potential's fast quench often leaves such atoms, so boron's coordination here, and the properties that depend on it, needn't be a real glass's."}, "run_times": ["melt and quench on the learned potential PET-MAD-S 1.6 (with VASP's single points, to correct its pressure), 6 runs (99 to 101 atoms): 3,178 to 6,592 s each on 4 vCPUs (AMD EPYC, Intel Xeon).", "r²SCAN+rVV10 relaxation in VASP, 6 runs (99 to 101 atoms): 272 to 423 s each on 16 vCPUs (AMD EPYC, Intel Xeon).", "r²SCAN response to a field in VASP, 4 runs (99 to 101 atoms): 1,083 to 1,813 s each on 16 vCPUs (AMD EPYC).", "r²SCAN response to a field in VASP (again, by damped steps, as the Born charges had missed their sum rule), 3 runs (99 to 101 atoms): 1,063 to 1,658 s each on 16 vCPUs (AMD EPYC, Intel Xeon).", "r²SCAN+rVV10 force constants in VASP, 4 runs (99 to 101 atoms): 522 to 909 s each on 16 vCPUs (AMD EPYC, Intel Xeon).", "r²SCAN+rVV10 elastic constants in VASP, 6 runs (99 to 101 atoms): 687 to 1,171 s each on 16 vCPUs (AMD EPYC, Intel Xeon).", "HSE06 levels in VASP, 4 runs (99 to 101 atoms): 132 to 176 s each on 16 vCPUs (AMD EPYC, Intel Xeon).", "r²SCAN optical spectrum in VASP, 4 runs (99 to 101 atoms): 367 to 577 s each on 16 vCPUs (AMD EPYC, Intel Xeon)."]}